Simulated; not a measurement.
{"formula": "MnNbMoO6", "space_group": "P4_2nm", "property": "Bader charges", "method": {"name": "r²SCAN+U (U = 1.7 eV on Mn and 2.7 eV on Mo), with Bader's analysis of the density", "program": "our DFT code", "known_error": "In our tests on over 100 crystals, our DFT code's and VASP's mean charges of an element differed by 0.01 e in the median, and by about 0.3 e at most, in perchlorates, where our DFT code's match a calculation with all the electrons."}, "notes": ["A Bader charge is not an oxidation state: in a salt it's usually smaller, and in an alloy it also counts how the atoms share the space.", "Our own script averages the atoms' charges, and gives any maximum of the density on a bond between two like atoms of a non-metal or metalloid to those atoms.", "The remaining notes are on the crystal's structure and ground state.", "The gap in r²SCAN+U may be too narrow, but a U on Mo or W can also open a gap in a crystal that is really a metal.", "r²SCAN+U can choose the wrong magnetic order, or give one to a crystal that really has none."], "structure": {"cell": {"a": 4.697, "c": 9.436}, "sites": [["Mn", "2a", 0, 0, 0], ["Nb", "2a", 0, 0, 0.3413], ["Mo", "2a", 0, 0, 0.6666], ["O", "4c", 0.1898, 0.1898, 0.499], ["O", "4c", 0.2081, 0.2081, 0.8225], ["O", "4c", 0.215, 0.215, 0.1787]], "relaxed_in": "r²SCAN+U (U = 1.7 eV on Mn and 2.7 eV on Mo)", "starting_structure": "a calculated one from the Alexandria database"}, "values": {"mean_charges_e": {"Mn": 1.64, "Nb": 2.88, "Mo": 2.66, "O": -1.2}, "mean_basin_volumes_Å3": {"Mn": 9.4, "Nb": 9.1, "Mo": 9.5, "O": 12.7}}, "ground_state": {"method": "r²SCAN+U", "program": "our DFT code", "energy_above_hull_meV_per_atom": 52, "magnetic_order": "antiferromagnetic"}, "run_times": {"this_property": ["Our DFT code, r²SCAN+U single point with Bader charges (36 atoms, 100 k-points, spin-polarised): 42 s on 16 vCPUs (AMD EPYC)."]}}